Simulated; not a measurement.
{"formula": "PtSe2", "space_group": "P-3m1", "property": "orbital make-up of the electronic states", "method": {"name": "r²SCAN+rVV10, with Löwdin's projections of the states", "program": "our DFT code", "known_error": "In our tests on 61 crystals, our DFT code and VASP agreed within 0.05 eV on a centre and 1 point on a share nine times in ten, but another choice of orbitals often changes a share by 10 to 60% of itself, and typically moves a centre by 0.1 eV, or by 0.3 for an early metal's d and 0.7 for a metal's p."}, "notes": ["Our DFT code projects the states on free atoms' orbitals, made orthogonal by Löwdin's method, and our own script averages over energy, so counts and shares are approximate.", "A shell's centre is the mean energy of the middle 80% of its filled states, over all its element's atoms, and its marks are the means around their 10% and 90% points. Its count includes its share of the bonds, so a formally empty shell has one too.", "Energies are from the Fermi level, and states are counted down to −12 eV, or −17 for Se 4p. A shell may have gaps between its marks, so its centre is a mean and needn't be a level. Weight in a distant band can pull a mark far out, and the centre too.", "Densities of states are of both spins, and are converged to about 5%, except beside narrow peaks and in dips. Those at the Fermi level are averaged over about 0.1 eV, so beside a steep edge they take in its tail.", "The rest of the states lies in shells that aren't named, such as most elements' outer s, or in no orbital, as between the atoms. Most metals' empty p shells aren't projected on, so their neighbours' counts and shares take in part of that weight.", "These states are calculated without spin–orbit coupling, which would split Pt 5d and Se 4p."], "caution": "The crystal's structure or ground state is in some doubt; see the notes after the results.", "values": {"filled_shells": {"Pt 5d": {"electrons_per_atom": 8.4, "centre_eV": -4.6, "lower_mark_eV": -6.5, "upper_mark_eV": -2.5}, "Se 4p": {"electrons_per_atom": 4.3, "centre_eV": -4.1, "lower_mark_eV": -6.8, "upper_mark_eV": -1.4}}, "states_at_the_fermi_level_per_eV_per_atom": 0.081, "mean_states_per_eV_per_atom_in_ranges_from_the_fermi_level": {"−1.5 to 0 eV": 0.25, "−0.3 to 0 eV": 0.056, "0 to 0.3 eV": 0.26, "0 to 1.5 eV": 0.63}, "shares_at_the_fermi_level_percent": {"Se 4p": 64, "Pt 5d": 29, "the rest": 7}, "states_at_the_fermi_level_per_eV_per_atom_of_its_element": {"Pt 5d": 0.069, "Se 4p": 0.078}}, "structure": {"cell": {"a": 3.729, "c": 5.27}, "sites": [["Pt", "1a", 0, 0, 0], ["Se", "2d", "1/3", "2/3", 0.2465]], "relaxed_in": "r²SCAN+rVV10", "starting_structure": "a calculated one from the Open Quantum Materials Database"}, "ground_state": {"method": "r²SCAN+rVV10", "program": "our DFT code", "energy_above_hull_meV_per_atom": 0, "magnetic_order": "none"}, "notes_on_the_results": {"notes": ["Within 1.5 eV of the Fermi level the density of states, per eV and atom and averaged over about 0.1 eV, is highest (1.11) at +1.45 eV. Within 1.5 eV of the Fermi level it is lowest (0.047) at −0.10 eV.", "The remaining notes are on the crystal's structure and ground state.", "The crystal's relaxation moved far from the starting structure.", "The crystal's relaxation began in space group C2/m with 3 atoms in the primitive cell, and ended within 0.03 Å of the higher symmetry of space group P-3m1."]}, "run_times": {"this_property": ["Our DFT code, r²SCAN+rVV10 single point with density of states (3 atoms, 847 k-points, 5,200-point k-mesh for the density of states): 12 s on 16 vCPUs (AMD EPYC)."]}}